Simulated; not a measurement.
{"material": "HfB₂ on InAlAs₂(110)", "family": "semiconductors under one contact", "design": {"semiconductor": "InAlAs2", "face": "(110)", "contact": "HfB2"}, "name": "HfB₂ on InAlAs₂(110)", "semiconductor": "InAlAs2", "semiconductor_face": "(110)", "contact": "HfB2", "contact_structure": "AlB₂ type", "contact_space_group": "P6/mmm", "spin": "none, so any magnetic order is left out", "terminating_element": null, "segregated_element": null, "method": "Periodic cells of alternating semiconductor and contact, each with two interfaces and its own orientation of the contact, which takes the strain. The learned potential PET-MAD chose each cell's endings and arrangement. Our DFT code then relaxed all but the semiconductor's middle in r²SCAN (PAW, 480 eV). A barrier joins r²SCAN's Fermi level to the bulk's HSE06 band edges through the electrostatic potential in that middle, with spin–orbit coupling in the valence edge. It and the interface energy are means of the cell's two interfaces. The interface energy is against the bulk semiconductor and the strained contact, whose strain energy is the learned potential's, at the chemical potentials given, which are in the middle of any range that is left free, and against the pure element for any added atoms. That with no reservoir has each cell at the potentials that favour it least, of those that the two crystals allow with the difference between the two mixed elements held as given. A relaxation has settled once its forces are under 0.12 eV/Å and the next step promises under 0.03 eV, or once they are under 0.35 eV/Å and two steps have gained under 0.03 eV.", "check_against_measurements": {"summary": "The calculated electron barriers were compared with 84 published values, for cleanly laid metals and a few silicides on 16 semiconductors, and their difference between two semiconductors under one contact was 0.42 eV off (root mean square), or 0.38 eV without two partly finished cases. Diamond, SiC, GaN and ZnO were then set aside, as their barriers had been 0.6 to 1.2 eV off in separate checks of changing the contact, and on the other eleven it was 0.30 eV off, against 0.58 eV for predicting none, with barriers that were 0.16 eV too low on average, and nearly 0.4 eV on ZnS, ZnTe and CdTe. The difference between two contacts on one III–V crystal was worse than predicting none, and so was that between two nitrides or other such compounds on Si or Ge. On Ge, counting a later comparison, six of the seven contacts that were calculated under 0.35 eV measure 0.49 to 0.60. The ordered alloys, InAs, GaSb, AlSb, AlP, BP, BAs, BeTe, CdSe, the polar faces of CdS, compound contacts on any of these but Si and Ge, hole barriers, interface energies and the effect of changing the face are unchecked.", "properties": {"electron barrier": {"bar": "missed, with an error in a change of 0.42 eV, against a bar of 0.40 and 1.50 for predicting no change, once two partly finished cases are counted", "least_change_taken_as_resolved": "0.45 eV"}}, "failed": {"a barrier's change between two contacts on one III–V crystal": "an error in a change of 0.22 eV, against a bar of 0.40 and 0.17 for predicting no change", "a barrier's change between two nitrides or other such compounds on Si or Ge": "an error in a change of 0.36 eV, against a bar of 0.40 and 0.26 for predicting no change"}}, "notes": ["arsenic's chemical potential is against its layers as r²SCAN relaxed them, which lie much further apart than in grey arsenic", "every interface is clean and at 0 K; the search lets the outer 3 to 4 Å of each crystal mix, which for a reactive metal can take up most or all of the contact, as that may be only 11 Å thick", "the search is short and can miss the lowest arrangement, and the barriers have no image lowering or band bending", "the k-mesh is shifted to leave out the zone's centre, so states at a band's very edge aren't sampled; a negative barrier means that the Fermi level lies in the band, and its size is rough", "VASP supplied the band edges' small steps from the k-mesh to the true extrema, and the spin–orbit shift", "the two mixed elements' chemical potentials differ as the energies of formation of InAs and AlAs do, or as nearly as the contact allows", "InAlAs₂ is an ordered crystal, which stands for the alloy with equal parts"], "caution": "Some of these results are doubtful; see the notes after them.", "electron_barrier_eV": 0.53, "hole_barrier_eV": 0.83, "hse06_band_gap_eV": 1.36, "interface_energy_J_per_m2": 1.84, "interface_energy_with_no_reservoir_J_per_m2": 3.22, "values_are": "means over the cells", "cells_without_a_result": 0, "barrier_standard_error_eV": 0.15, "barrier_standard_error_is": "from these cells' scatter", "chemical_potentials_against_the_elements_eV": {"In": -0.37, "Al": -0.85, "As": -0.37, "Hf": -1.6, "B": -0.8}, "cells": [{"contact_face": "(10-10)", "contact_strains_percent": [2.3, -2.4], "area_angstrom2": 98.1, "formula": "Al24As53B90Hf54In28", "electron_barrier_eV": 0.68, "hole_barrier_eV": 0.68, "interface_energy_J_per_m2": 1.89, "k_mesh": [4, 4, 1], "largest_force_eV_per_angstrom": 0.115, "relaxation_settled": true, "thickest_mixed_layer_angstrom": 0.0, "contact_atoms": 144, "contact_atoms_over_3.6_angstrom_from_the_semiconductors": 102, "structure_from_the_learned_potential": {"lattice_angstrom": [[8.311, 5.901, 0.0], [-8.311, 5.901, 0.0], [4.254, -0.372, 43.111]], "species": ["Hf", "Hf", "Hf", "Hf", "Hf", "Hf", "Hf", "Hf", "Hf", "B", "B", "B", "B", "B", "B", "B", "B", "B", "B", "B", "B", "B", "B", "B", "B", "B", "B", "Hf", "Hf", "Hf", "Hf", "Hf", "Hf", "Hf", "Hf", "Hf", "As", "As", "As", "As", "In", "In", "In", "In", "As", "Al", "Al", "Al", "Al", "As", "As", "As", "As", "In", "As", "As", "As", "In", "In", "In", "Al", "Al", "Al", "Al", "As", "As", "As", "As", "As", "As", "As", "As", "In", "In", "In", "In", "Al", "As", "Al", "As", "Al", "As", "Al", "As", "As", "As", "As", "As", "In", "In", "In", "In", "Al", "As", "Al", "As", "Al", "As", "Al", "As", "As", "As", "As", "As", "In", "In", "In", "In", "Al", "As", "Al", "As", "Al", "As", "Al", "As", "As", "As", "As", "In", "As", "In", "In", "In", "Al", "Al", "As", "As", "Al", "Al", "As", "As", "In", "In", "In", "In", "As", "As", "As", "As", "As", "Hf", "Hf", "Hf", "Hf", "Hf", "Hf", "Hf", "Hf", "Hf", "B", "B", "B", "B", "B", "B", "B", "B", "B", "B", "B", "B", "B", "B", "B", "B", "B", "B", "Hf", "Hf", "Hf", "Hf", "Hf", "Hf", "Hf", "Hf", "Hf", "B", "B", "B", "B", "B", "B", "B", "B", "B", "B", "B", "B", "B", "B", "B", "B", "B", "B", "Hf", "Hf", "Hf", "Hf", "Hf", "Hf", "Hf", "Hf", "Hf", "B", "B", "B", "B", "B", "B", "B", "B", "B", "B", "B", "B", "B", "B", "B", "B", "B", "B", "Hf", "Hf", "Hf", "Hf", "Hf", "Hf", "Hf", "Hf", "Hf", "B", "B", "B", "B", "B", "B", "B", "B", "B", "B", "B", "B", "B", "B", "B", "B", "B", "B"], "cartesian_positions_angstrom": [[3.053, 3.975, -18.512], [1.21, 6.603, -18.507], [-1.563, 4.629, -18.505], [-3.404, 7.253, -18.504], [5.822, 5.947, -18.495], [-6.18, 5.284, -18.488], [0.288, 2.012, -18.489], [-0.641, 9.226, -18.479], [3.975, 8.564, -18.476], [0.76, 4.308, -17.603], [-2.956, 9.542, -17.595], [-1.098, 6.932, -17.595], [-5.709, 7.591, -17.596], [3.503, 6.26, -17.586], [-3.857, 4.962, -17.58], [-2.027, 2.34, -17.559], [-0.176, 11.515, -17.549], [1.655, 8.894, -17.547], [-0.165, 5.626, -16.795], [-4.784, 6.283, -16.776], [4.434, 4.951, -16.775], [1.683, 3.003, -16.73], [-2.029, 8.225, -16.726], [-1.088, 1.026, -16.707], [2.561, 7.559, -16.698], [0.741, 10.22, -16.666], [-2.933, 3.653, -16.654], [-0.612, 3.375, -15.768], [-4.33, 8.559, -15.768], [-5.238, 3.993, -15.764], [-7.039, 6.614, -15.764], [-2.455, 5.929, -15.759], [-1.645, 10.539, -15.756], [4.856, 7.214, -15.746], [0.268, 7.872, -15.744], [2.124, 5.273, -15.74], [-1.128, 1.113, -14.386], [-4.648, 6.159, -14.089], [-0.173, 5.532, -13.99], [4.255, 4.9, -13.819], [-1.94, 8.456, -13.636], [2.881, 8.001, -13.613], [0.7, 10.154, -13.556], [1.79, 2.929, -13.543], [6.318, 7.174, -11.636], [-4.304, 6.144, -11.491], [-0.035, 5.93, -11.468], [4.301, 5.777, -11.385], [0.047, 11.733, -11.323], [-2.116, 7.288, -11.327], [2.163, 7.06, -11.306], [-6.375, 7.454, -11.281], [-4.148, 4.582, -9.52], [-2.084, 2.885, -9.536], [-0.072, 4.588, -9.384], [4.201, 4.528, -9.277], [0.061, 10.417, -9.257], [2.145, 8.834, -9.344], [-2.039, 8.869, -9.244], [2.035, 3.074, -9.194], [-4.156, 5.852, -7.33], [-0.013, 5.899, -7.276], [4.186, 5.93, -7.247], [-0.011, 11.826, -7.24], [6.238, 7.301, -7.323], [2.085, 7.233, -7.266], [-6.223, 7.229, -7.25], [-2.09, 7.212, -7.239], [-4.156, 4.554, -5.194], [0.0, 10.455, -5.194], [0.0, 4.554, -5.194], [4.156, 4.554, -5.194], [2.078, 8.852, -5.194], [-2.078, 8.852, -5.194], [-2.078, 2.951, -5.194], [2.078, 2.951, -5.194], [-4.156, 5.901, -3.117], [2.078, 7.249, -3.117], [8.311, 5.901, -3.117], [-2.078, 7.249, -3.117], [0.0, 5.901, -3.117], [6.233, 7.249, -3.117], [4.156, 5.901, -3.117], [-6.233, 7.249, -3.117], [-4.156, 4.554, -1.039], [0.0, 10.455, -1.039], [0.0, 4.554, -1.039], [4.156, 4.554, -1.039], [2.078, 8.852, -1.039], [-2.078, 8.852, -1.039], [-2.078, 2.951, -1.039], [2.078, 2.951, -1.039], [-4.156, 5.901, 1.039], [2.078, 7.249, 1.039], [8.311, 5.901, 1.039], [-2.078, 7.249, 1.039], [0.0, 5.901, 1.039], [6.233, 7.249, 1.039], [4.156, 5.901, 1.039], [-6.233, 7.249, 1.039], [-4.156, 4.554, 3.117], [0.0, 10.455, 3.117], [0.0, 4.554, 3.117], [4.156, 4.554, 3.117], [2.078, 8.852, 3.117], [-2.078, 8.852, 3.117], [-2.078, 2.951, 3.117], [2.078, 2.951, 3.117], [-4.156, 5.901, 5.194], [2.078, 7.249, 5.194], [8.311, 5.901, 5.194], [-2.078, 7.249, 5.194], [0.0, 5.901, 5.194], [6.233, 7.249, 5.194], [4.156, 5.901, 5.194], [-6.233, 7.249, 5.194], [4.194, 4.489, 7.184], [0.005, 4.573, 7.249], [-4.197, 4.579, 7.287], [-2.116, 3.048, 7.182], [-0.006, 10.455, 7.349], [2.072, 2.977, 7.246], [-2.031, 8.788, 7.34], [2.081, 8.785, 7.38], [4.1, 5.824, 9.221], [0.086, 5.978, 9.279], [6.075, 7.338, 9.229], [-6.243, 7.151, 9.238], [8.174, 6.042, 9.355], [-4.094, 5.899, 9.381], [-2.042, 7.295, 9.525], [2.141, 7.296, 9.553], [4.902, 3.952, 11.269], [0.306, 4.44, 11.539], [-2.241, 2.735, 11.524], [2.328, 2.208, 11.61], [-4.259, 5.25, 11.891], [7.791, 5.983, 11.979], [-1.491, 7.253, 12.346], [3.212, 6.492, 12.356], [1.31, 9.175, 12.404], [-6.528, 5.597, 13.67], [-1.029, 9.57, 13.678], [3.655, 8.887, 13.675], [-1.997, 4.915, 13.685], [-3.799, 7.516, 13.685], [0.847, 6.87, 13.699], [5.53, 6.227, 13.711], [-0.087, 2.283, 13.712], [2.686, 4.221, 13.732], [1.307, 9.188, 14.61], [0.376, 4.594, 14.619], [5.001, 3.94, 14.644], [3.178, 6.544, 14.637], [-2.383, 2.615, 14.66], [2.215, 1.953, 14.666], [-1.468, 7.216, 14.648], [7.781, 5.909, 14.715], [-4.238, 5.249, 14.712], [2.24, 7.867, 15.492], [-2.394, 8.526, 15.502], [-0.553, 5.896, 15.5], [0.392, 10.5, 15.514], [1.294, 3.272, 15.516], [4.089, 5.238, 15.512], [-5.162, 6.551, 15.532], [-3.312, 3.934, 15.533], [-1.456, 1.319, 15.536], [-0.078, 8.198, 16.411], [1.765, 5.57, 16.416], [-5.621, 4.26, 16.426], [-1.006, 3.61, 16.427], [3.613, 2.945, 16.428], [4.544, 7.54, 16.427], [0.847, 0.983, 16.44], [6.389, 4.916, 16.437], [-2.853, 6.23, 16.436], [-0.541, 5.903, 17.348], [-3.311, 3.931, 17.366], [2.232, 7.866, 17.336], [-2.385, 8.522, 17.35], [-5.16, 6.556, 17.369], [0.39, 10.484, 17.354], [4.076, 5.245, 17.351], [1.303, 3.281, 17.359], [-1.464, 1.316, 17.369], [-1.463, 7.211, 18.253], [-4.236, 5.243, 18.265], [1.309, 9.177, 18.252], [5.0, 3.931, 18.254], [2.229, 1.966, 18.263], [7.773, 5.9, 18.26], [3.154, 6.555, 18.249], [0.381, 4.589, 18.255], [-2.387, 2.624, 18.266], [-3.773, 7.54, 19.16], [-6.542, 5.571, 19.163], [-1.0, 9.505, 19.155], [2.69, 4.262, 19.157], [-0.079, 2.296, 19.165], [5.462, 6.229, 19.16], [0.845, 6.884, 19.152], [-1.926, 4.918, 19.161], [3.615, 8.85, 19.159], [-1.463, 7.211, 20.064], [-4.234, 5.244, 20.072], [1.309, 9.176, 20.064], [5.0, 3.932, 20.063], [2.229, 1.967, 20.071], [7.772, 5.9, 20.067], [3.153, 6.557, 20.062], [0.382, 4.59, 20.067], [-2.388, 2.623, 20.073], [-2.387, 8.521, 20.968], [-5.158, 6.556, 20.98], [0.384, 10.489, 20.972], [4.077, 5.244, 20.97], [1.307, 3.275, 20.976], [-1.464, 1.312, 20.976], [2.231, 7.867, 20.969], [-0.54, 5.898, 20.974], [-3.311, 3.934, 20.98], [3.614, 2.948, 21.878], [0.844, 0.983, 21.883], [6.386, 4.918, 21.872], [1.768, 5.571, 21.875], [-1.004, 3.605, 21.884], [4.538, 7.542, 21.878], [-0.078, 8.194, 21.871], [-2.85, 6.227, 21.881], [-5.619, 4.262, 21.881], [-2.387, 8.522, 22.774], [-5.157, 6.556, 22.794], [0.383, 10.488, 22.781], [4.077, 5.245, 22.779], [1.305, 3.274, 22.788], [-1.464, 1.312, 22.788], [2.232, 7.868, 22.778], [-0.54, 5.898, 22.785], [-3.313, 3.933, 22.795], [5.003, 3.93, 23.672], [2.229, 1.965, 23.7], [7.768, 5.903, 23.681], [3.154, 6.56, 23.675], [0.386, 4.581, 23.687], [-2.39, 2.624, 23.697], [1.31, 9.175, 23.676], [-1.464, 7.211, 23.675], [-4.235, 5.244, 23.7]]}, "structure_relaxed_in_r2scan": {"lattice_angstrom": [[8.311, 5.901, 0.0], [-8.311, 5.901, 0.0], [4.248, -0.374, 43.129]], "species": ["Hf", "Hf", "Hf", "Hf", "Hf", "Hf", "Hf", "Hf", "Hf", "B", "B", "B", "B", "B", "B", "B", "B", "B", "B", "B", "B", "B", "B", "B", "B", "B", "B", "Hf", "Hf", "Hf", "Hf", "Hf", "Hf", "Hf", "Hf", "Hf", "As", "As", "As", "As", "In", "In", "In", "In", "As", "Al", "Al", "Al", "Al", "As", "As", "As", "As", "In", "As", "As", "As", "In", "In", "In", "Al", "Al", "Al", "Al", "As", "As", "As", "As", "As", "As", "As", "As", "In", "In", "In", "In", "Al", "As", "Al", "As", "Al", "As", "Al", "As", "As", "As", "As", "As", "In", "In", "In", "In", "Al", "As", "Al", "As", "Al", "As", "Al", "As", "As", "As", "As", "As", "In", "In", "In", "In", "Al", "As", "Al", "As", "Al", "As", "Al", "As", "As", "As", "As", "In", "As", "In", "In", "In", "Al", "Al", "As", "As", "Al", "Al", "As", "As", "In", "In", "In", "In", "As", "As", "As", "As", "As", "Hf", "Hf", "Hf", "Hf", "Hf", "Hf", "Hf", "Hf", "Hf", "B", "B", "B", "B", "B", "B", "B", "B", "B", "B", "B", "B", "B", "B", "B", "B", "B", "B", "Hf", "Hf", "Hf", "Hf", "Hf", "Hf", "Hf", "Hf", "Hf", "B", "B", "B", "B", "B", "B", "B", "B", "B", "B", "B", "B", "B", "B", "B", "B", "B", "B", "Hf", "Hf", "Hf", "Hf", "Hf", "Hf", "Hf", "Hf", "Hf", "B", "B", "B", "B", "B", "B", "B", "B", "B", "B", "B", "B", "B", "B", "B", "B", "B", "B", "Hf", "Hf", "Hf", "Hf", "Hf", "Hf", "Hf", "Hf", "Hf", "B", "B", "B", "B", "B", "B", "B", "B", "B", "B", "B", "B", "B", "B", "B", "B", "B", "B"], "cartesian_positions_angstrom": [[3.063, 3.977, -18.511], [1.215, 6.6, -18.506], [-1.549, 4.634, -18.508], [-3.396, 7.253, -18.51], [5.826, 5.944, -18.496], [-6.166, 5.288, -18.495], [0.301, 2.014, -18.494], [-0.635, 9.223, -18.482], [3.982, 8.564, -18.478], [0.766, 4.314, -17.61], [-2.949, 9.544, -17.596], [-1.091, 6.925, -17.602], [-5.697, 7.586, -17.61], [3.516, 6.259, -17.587], [-3.852, 4.967, -17.595], [-2.016, 2.341, -17.57], [-0.162, 11.52, -17.564], [1.667, 8.893, -17.551], [-0.159, 5.623, -16.797], [-4.776, 6.284, -16.781], [4.447, 4.951, -16.773], [1.691, 3.002, -16.722], [-2.03, 8.222, -16.704], [-1.085, 1.023, -16.713], [2.569, 7.556, -16.683], [0.748, 10.22, -16.66], [-2.927, 3.653, -16.672], [-0.608, 3.386, -15.773], [-4.325, 8.546, -15.77], [-5.218, 4.008, -15.761], [-7.023, 6.61, -15.773], [-2.455, 5.928, -15.773], [-1.629, 10.55, -15.76], [4.866, 7.219, -15.737], [0.273, 7.859, -15.752], [2.13, 5.273, -15.758], [-1.094, 1.11, -14.452], [-4.636, 6.113, -14.064], [-0.177, 5.55, -13.982], [4.258, 4.879, -13.848], [-1.906, 8.425, -13.648], [2.9, 8.046, -13.585], [0.693, 10.061, -13.472], [1.739, 2.935, -13.54], [6.295, 7.186, -11.64], [-4.334, 6.183, -11.501], [-0.047, 5.946, -11.469], [4.311, 5.767, -11.39], [0.012, 11.718, -11.337], [-2.131, 7.31, -11.329], [2.17, 7.047, -11.314], [-6.416, 7.462, -11.276], [-4.145, 4.589, -9.521], [-2.09, 2.87, -9.535], [-0.098, 4.595, -9.377], [4.187, 4.528, -9.273], [0.06, 10.411, -9.256], [2.149, 8.836, -9.359], [-2.045, 8.886, -9.24], [2.017, 3.093, -9.201], [-4.166, 5.861, -7.334], [-0.018, 5.908, -7.276], [4.18, 5.93, -7.249], [-0.012, 11.824, -7.246], [6.234, 7.301, -7.318], [2.082, 7.241, -7.272], [-6.232, 7.242, -7.258], [-2.096, 7.22, -7.241], [-4.156, 4.554, -5.194], [0.0, 10.455, -5.194], [0.0, 4.554, -5.194], [4.156, 4.554, -5.194], [2.078, 8.852, -5.194], [-2.078, 8.852, -5.194], [-2.078, 2.951, -5.194], [2.078, 2.951, -5.194], [-4.156, 5.901, -3.117], [2.078, 7.249, -3.117], [8.311, 5.901, -3.117], [-2.078, 7.249, -3.117], [0.0, 5.901, -3.117], [6.233, 7.249, -3.117], [4.156, 5.901, -3.117], [-6.233, 7.249, -3.117], [-4.156, 4.554, -1.039], [0.0, 10.455, -1.039], [0.0, 4.554, -1.039], [4.156, 4.554, -1.039], [2.078, 8.852, -1.039], [-2.078, 8.852, -1.039], [-2.078, 2.951, -1.039], [2.078, 2.951, -1.039], [-4.156, 5.901, 1.039], [2.078, 7.249, 1.039], [8.311, 5.901, 1.039], [-2.078, 7.249, 1.039], [0.0, 5.901, 1.039], [6.233, 7.249, 1.039], [4.156, 5.901, 1.039], [-6.233, 7.249, 1.039], [-4.156, 4.554, 3.117], [0.0, 10.455, 3.117], [0.0, 4.554, 3.117], [4.156, 4.554, 3.117], [2.078, 8.852, 3.117], [-2.078, 8.852, 3.117], [-2.078, 2.951, 3.117], [2.078, 2.951, 3.117], [-4.156, 5.901, 5.194], [2.078, 7.249, 5.194], [8.311, 5.901, 5.194], [-2.078, 7.249, 5.194], [0.0, 5.901, 5.194], [6.233, 7.249, 5.194], [4.156, 5.901, 5.194], [-6.233, 7.249, 5.194], [4.181, 4.463, 7.174], [-0.001, 4.59, 7.27], [-4.206, 4.579, 7.283], [-2.113, 3.068, 7.165], [-0.007, 10.456, 7.353], [2.047, 2.966, 7.257], [-2.029, 8.791, 7.307], [2.082, 8.783, 7.37], [4.109, 5.876, 9.151], [0.084, 6.01, 9.306], [6.081, 7.374, 9.222], [-6.25, 7.135, 9.258], [8.154, 6.036, 9.38], [-4.091, 5.902, 9.384], [-2.073, 7.342, 9.511], [2.15, 7.311, 9.547], [4.884, 3.79, 11.041], [0.315, 4.411, 11.521], [-2.22, 2.728, 11.532], [2.29, 2.208, 11.63], [-4.263, 5.254, 11.898], [7.758, 5.935, 11.963], [-1.491, 7.27, 12.377], [3.217, 6.501, 12.402], [1.301, 9.183, 12.376], [-6.525, 5.601, 13.682], [-1.019, 9.564, 13.705], [3.654, 8.897, 13.668], [-1.994, 4.912, 13.671], [-3.804, 7.504, 13.683], [0.837, 6.869, 13.697], [5.532, 6.215, 13.717], [-0.074, 2.237, 13.713], [2.706, 4.235, 13.724], [1.307, 9.189, 14.595], [0.383, 4.577, 14.586], [4.997, 3.941, 14.618], [3.181, 6.541, 14.625], [-2.371, 2.6, 14.633], [2.212, 1.95, 14.646], [-1.475, 7.21, 14.636], [7.782, 5.913, 14.723], [-4.23, 5.246, 14.696], [2.242, 7.867, 15.484], [-2.4, 8.524, 15.504], [-0.548, 5.887, 15.493], [0.391, 10.504, 15.515], [1.301, 3.268, 15.496], [4.093, 5.239, 15.511], [-5.159, 6.552, 15.525], [-3.303, 3.931, 15.52], [-1.452, 1.306, 15.536], [-0.079, 8.195, 16.401], [1.764, 5.562, 16.412], [-5.611, 4.26, 16.416], [-1.001, 3.602, 16.413], [3.613, 2.943, 16.425], [4.551, 7.541, 16.42], [0.853, 0.982, 16.443], [6.392, 4.915, 16.44], [-2.851, 6.224, 16.424], [-0.541, 5.899, 17.337], [-3.306, 3.93, 17.357], [2.235, 7.865, 17.325], [-2.385, 8.516, 17.343], [-5.156, 6.552, 17.362], [0.395, 10.481, 17.352], [4.077, 5.244, 17.342], [1.305, 3.278, 17.348], [-1.462, 1.314, 17.364], [-1.465, 7.208, 18.248], [-4.23, 5.242, 18.26], [1.313, 9.177, 18.247], [5.004, 3.93, 18.252], [2.232, 1.964, 18.262], [7.777, 5.897, 18.261], [3.156, 6.556, 18.243], [0.382, 4.586, 18.248], [-2.383, 2.622, 18.264], [-3.771, 7.536, 19.159], [-6.539, 5.57, 19.162], [-0.998, 9.502, 19.154], [2.692, 4.261, 19.153], [-0.076, 2.294, 19.162], [5.464, 6.227, 19.158], [0.848, 6.88, 19.149], [-1.922, 4.915, 19.158], [3.618, 8.848, 19.156], [-1.462, 7.208, 20.066], [-4.232, 5.241, 20.075], [1.312, 9.174, 20.066], [5.003, 3.93, 20.066], [2.232, 1.964, 20.074], [7.774, 5.897, 20.073], [3.154, 6.556, 20.065], [0.383, 4.587, 20.068], [-2.385, 2.621, 20.075], [-2.383, 8.52, 20.973], [-5.156, 6.554, 20.982], [0.387, 10.489, 20.975], [4.08, 5.244, 20.972], [1.309, 3.276, 20.98], [-1.462, 1.312, 20.98], [2.234, 7.867, 20.972], [-0.537, 5.898, 20.972], [-3.308, 3.932, 20.983], [3.616, 2.947, 21.886], [0.846, 0.982, 21.893], [6.389, 4.916, 21.882], [1.771, 5.57, 21.883], [-1.0, 3.602, 21.894], [4.541, 7.54, 21.886], [-0.074, 8.192, 21.881], [-2.848, 6.226, 21.889], [-5.614, 4.258, 21.891], [-2.382, 8.521, 22.783], [-5.156, 6.554, 22.806], [0.385, 10.487, 22.791], [4.08, 5.243, 22.787], [1.309, 3.274, 22.8], [-1.464, 1.31, 22.8], [2.233, 7.867, 22.786], [-0.537, 5.896, 22.792], [-3.31, 3.931, 22.808], [5.006, 3.928, 23.683], [2.234, 1.961, 23.713], [7.771, 5.9, 23.696], [3.155, 6.56, 23.689], [0.388, 4.584, 23.697], [-2.389, 2.621, 23.715], [1.314, 9.173, 23.69], [-1.461, 7.212, 23.688], [-4.232, 5.244, 23.714]]}}, {"contact_face": "(0001)", "contact_strains_percent": [5.8, -1.1], "area_angstrom2": 98.1, "formula": "Al20As45B88Hf55In21", "electron_barrier_eV": 0.39, "hole_barrier_eV": 0.97, "interface_energy_J_per_m2": 1.78, "rough_electron_barriers_at_the_semiconductors_upper_and_lower_faces_from_the_field_in_its_middle_eV": [0.66, 0.12], "depth_of_the_deepest_atom_whose_bonding_differs_from_the_bulks_angstrom": 4.1, "k_mesh": [4, 2, 1], "largest_force_eV_per_angstrom": 0.109, "relaxation_settled": true, "thickest_mixed_layer_angstrom": 0.0, "contact_atoms": 143, "contact_atoms_over_3.6_angstrom_from_the_semiconductors": 121, "structure_from_the_learned_potential": {"lattice_angstrom": [[8.311, 0.0, 0.0], [0.0, 11.803, 0.0], [-2.361, -4.626, 37.709]], "species": ["B", "B", "B", "B", "B", "B", "B", "B", "B", "B", "B", "B", "B", "B", "B", "B", "B", "B", "B", "B", "B", "B", "Hf", "Hf", "Hf", "Hf", "Hf", "Hf", "Hf", "Hf", "Hf", "Hf", "Hf", "As", "As", "As", "As", "As", "As", "In", "In", "In", "In", "Al", "Al", "Al", "Al", "As", "As", "As", "As", "As", "As", "As", "As", "In", "In", "In", "In", "Al", "As", "Al", "As", "Al", "As", "Al", "As", "As", "As", "As", "As", "In", "In", "In", "In", "Al", "As", "Al", "As", "Al", "As", "Al", "As", "As", "As", "As", "As", "In", "In", "In", "In", "Al", "As", "Al", "As", "Al", "As", "Al", "As", "As", "As", "As", "As", "In", "In", "In", "In", "In", "Al", "Al", "Al", "Al", "As", "As", "As", "As", "As", "As", "As", "Hf", "Hf", "Hf", "Hf", "Hf", "Hf", "Hf", "Hf", "Hf", "Hf", "Hf", "B", "B", "B", "B", "B", "B", "B", "B", "B", "B", "B", "B", "B", "B", "B", "B", "B", "B", "B", "B", "B", "B", "Hf", "Hf", "Hf", "Hf", "Hf", "Hf", "Hf", "Hf", "Hf", "Hf", "Hf", "B", "B", "B", "B", "B", "B", "B", "B", "B", "B", "B", "B", "B", "B", "B", "B", "B", "B", "B", "B", "B", "B", "Hf", "Hf", "Hf", "Hf", "Hf", "Hf", "Hf", "Hf", "Hf", "Hf", "Hf", "B", "B", "B", "B", "B", "B", "B", "B", "B", "B", "B", "B", "B", "B", "B", "B", "B", "B", "B", "B", "B", "B", "Hf", "Hf", "Hf", "Hf", "Hf", "Hf", "Hf", "Hf", "Hf", "Hf", "Hf"], "cartesian_positions_angstrom": [[3.811, 3.112, -13.619], [6.11, 0.964, -13.606], [7.376, 2.395, -13.604], [0.805, 2.021, -13.592], [6.843, 4.19, -13.59], [4.352, 1.334, -13.591], [2.065, 3.473, -13.581], [3.075, 11.682, -13.575], [5.327, 9.532, -13.566], [1.53, 5.252, -13.567], [8.114, 5.627, -13.564], [5.088, 4.569, -13.57], [6.631, 11.006, -13.567], [7.592, 7.401, -13.553], [2.305, 8.473, -13.549], [4.575, 6.319, -13.555], [0.061, 10.626, -13.553], [2.822, 6.702, -13.541], [5.855, 7.766, -13.541], [1.334, 0.255, -13.552], [3.59, 9.912, -13.532], [0.566, 8.857, -13.526], [5.582, 2.764, -12.041], [3.287, 4.884, -11.938], [4.872, 11.359, -11.948], [2.618, 1.696, -11.948], [0.266, 3.779, -11.931], [7.078, 9.257, -11.903], [4.077, 8.079, -11.892], [1.023, 7.046, -11.892], [7.88, 0.626, -11.887], [6.378, 5.955, -11.867], [1.833, 10.297, -11.837], [3.236, 11.791, -9.856], [4.019, 3.244, -9.858], [4.608, 5.821, -9.804], [4.971, 9.661, -9.826], [0.414, 5.318, -9.791], [0.024, 10.619, -9.745], [6.319, 1.614, -9.599], [2.373, 8.472, -9.489], [7.003, 7.821, -9.493], [1.293, 2.456, -9.455], [8.159, 11.588, -7.328], [3.866, 11.839, -7.325], [0.23, 5.831, -7.275], [4.346, 5.976, -7.271], [2.243, 7.269, -7.211], [6.093, 1.118, -7.141], [1.75, 1.338, -7.164], [6.494, 7.146, -7.093], [8.311, 10.455, -5.194], [8.311, 4.554, -5.194], [4.156, 10.455, -5.194], [4.156, 4.554, -5.194], [6.233, 8.852, -5.194], [6.233, 2.951, -5.194], [2.078, 8.852, -5.194], [2.078, 2.951, -5.194], [8.311, 0.0, -3.117], [6.233, 7.249, -3.117], [8.311, 5.901, -3.117], [6.233, 1.348, -3.117], [4.156, 0.0, -3.117], [2.078, 7.249, -3.117], [4.156, 5.901, -3.117], [2.078, 1.348, -3.117], [8.311, 10.455, -1.039], [8.311, 4.554, -1.039], [4.156, 10.455, -1.039], [4.156, 4.554, -1.039], [6.233, 8.852, -1.039], [6.233, 2.951, -1.039], [2.078, 8.852, -1.039], [2.078, 2.951, -1.039], [8.311, 0.0, 1.039], [6.233, 7.249, 1.039], [8.311, 5.901, 1.039], [6.233, 1.348, 1.039], [4.156, 0.0, 1.039], [2.078, 7.249, 1.039], [4.156, 5.901, 1.039], [2.078, 1.348, 1.039], [8.311, 10.455, 3.117], [8.311, 4.554, 3.117], [4.156, 10.455, 3.117], [4.156, 4.554, 3.117], [6.233, 8.852, 3.117], [6.233, 2.951, 3.117], [2.078, 8.852, 3.117], [2.078, 2.951, 3.117], [8.311, 0.0, 5.194], [6.233, 7.249, 5.194], [8.311, 5.901, 5.194], [6.233, 1.348, 5.194], [4.156, 0.0, 5.194], [2.078, 7.249, 5.194], [4.156, 5.901, 5.194], [2.078, 1.348, 5.194], [8.1, 4.398, 7.049], [3.806, 4.499, 7.122], [0.305, 10.431, 7.209], [4.567, 10.484, 7.275], [6.618, 8.789, 7.299], [2.417, 8.896, 7.332], [1.815, 2.762, 7.344], [5.922, 2.999, 7.289], [7.864, 6.488, 8.678], [3.658, 4.846, 9.523], [5.103, 11.628, 9.539], [0.327, 10.508, 9.691], [1.616, 2.055, 9.873], [7.481, 0.927, 10.019], [2.652, 11.578, 10.064], [4.995, 2.689, 10.048], [1.955, 8.362, 10.091], [1.257, 5.004, 10.2], [6.307, 9.277, 10.19], [5.678, 6.101, 10.243], [3.93, 1.307, 12.102], [3.238, 9.917, 12.105], [0.169, 8.853, 12.119], [2.486, 6.682, 12.121], [7.741, 5.627, 12.148], [6.992, 2.427, 12.161], [6.3, 11.067, 12.166], [0.958, 0.307, 12.173], [4.771, 4.517, 12.194], [5.502, 7.798, 12.208], [1.728, 3.496, 12.29], [0.708, 7.057, 13.783], [1.462, 10.264, 13.78], [5.753, 1.011, 13.805], [1.976, 8.5, 13.795], [7.27, 7.433, 13.808], [3.709, 8.125, 13.803], [4.472, 11.349, 13.801], [5.003, 9.6, 13.807], [8.025, 10.649, 13.813], [6.516, 4.222, 13.829], [4.243, 6.349, 13.822], [2.734, 11.707, 13.817], [8.252, 3.849, 13.834], [6.75, 9.222, 13.825], [2.972, 4.917, 13.835], [7.503, 0.64, 13.835], [5.232, 2.748, 13.838], [3.502, 3.12, 13.842], [5.992, 5.985, 13.844], [1.223, 5.301, 13.842], [0.458, 2.065, 13.847], [2.215, 1.674, 13.849], [7.763, 5.644, 15.548], [4.742, 4.562, 15.552], [1.717, 3.491, 15.555], [0.21, 8.857, 15.53], [5.495, 7.787, 15.538], [2.47, 6.715, 15.541], [0.963, 0.264, 15.544], [6.251, 11.005, 15.537], [3.226, 9.927, 15.532], [7.004, 2.418, 15.55], [3.986, 1.337, 15.548], [8.26, 3.842, 17.266], [5.237, 2.768, 17.267], [2.215, 1.695, 17.264], [0.704, 7.063, 17.259], [5.994, 5.99, 17.262], [2.971, 4.916, 17.264], [1.459, 10.278, 17.256], [6.75, 9.208, 17.255], [3.726, 8.135, 17.255], [7.505, 0.622, 17.261], [4.482, 11.35, 17.259], [6.514, 4.216, 17.266], [3.491, 3.14, 17.266], [0.469, 2.068, 17.266], [7.27, 7.436, 17.258], [4.247, 6.362, 17.26], [1.225, 5.289, 17.265], [8.024, 10.65, 17.257], [5.002, 9.58, 17.255], [1.979, 8.507, 17.258], [5.758, 0.994, 17.263], [2.735, 11.723, 17.26], [7.764, 5.638, 18.985], [4.742, 4.566, 18.985], [1.719, 3.493, 18.987], [0.208, 8.857, 18.977], [5.498, 7.784, 18.978], [2.476, 6.71, 18.981], [0.962, 0.275, 18.981], [6.252, 11.004, 18.978], [3.23, 9.93, 18.976], [7.007, 2.421, 18.985], [3.985, 1.348, 18.983], [8.261, 3.843, 20.708], [5.238, 2.772, 20.707], [2.215, 1.7, 20.703], [0.707, 7.059, 20.699], [5.997, 5.986, 20.703], [2.974, 4.914, 20.706], [1.46, 10.283, 20.694], [6.751, 9.209, 20.694], [3.73, 8.133, 20.695], [7.503, 0.628, 20.7], [4.482, 11.358, 20.698], [6.515, 4.216, 20.709], [3.492, 3.145, 20.708], [0.468, 2.073, 20.707], [7.273, 7.431, 20.698], [4.25, 6.36, 20.703], [1.226, 5.286, 20.707], [8.025, 10.655, 20.697], [5.005, 9.58, 20.695], [1.983, 8.505, 20.697], [5.757, 1.001, 20.702], [2.735, 11.73, 20.698], [7.768, 5.636, 22.435], [4.746, 4.567, 22.435], [1.718, 3.492, 22.437], [0.209, 8.852, 22.409], [5.509, 7.779, 22.413], [2.479, 6.706, 22.42], [0.957, 0.284, 22.419], [6.252, 11.009, 22.412], [3.232, 9.935, 22.404], [7.003, 2.426, 22.437], [3.981, 1.356, 22.426]]}, "structure_relaxed_in_r2scan": {"lattice_angstrom": [[8.311, 0.0, 0.0], [0.0, 11.803, 0.0], [-2.38, -4.633, 37.734]], "species": ["B", "B", "B", "B", "B", "B", "B", "B", "B", "B", "B", "B", "B", "B", "B", "B", "B", "B", "B", "B", "B", "B", "Hf", "Hf", "Hf", "Hf", "Hf", "Hf", "Hf", "Hf", "Hf", "Hf", "Hf", "As", "As", "As", "As", "As", "As", "In", "In", "In", "In", "Al", "Al", "Al", "Al", "As", "As", "As", "As", "As", "As", "As", "As", "In", "In", "In", "In", "Al", "As", "Al", "As", "Al", "As", "Al", "As", "As", "As", "As", "As", "In", "In", "In", "In", "Al", "As", "Al", "As", "Al", "As", "Al", "As", "As", "As", "As", "As", "In", "In", "In", "In", "Al", "As", "Al", "As", "Al", "As", "Al", "As", "As", "As", "As", "As", "In", "In", "In", "In", "In", "Al", "Al", "Al", "Al", "As", "As", "As", "As", "As", "As", "As", "Hf", "Hf", "Hf", "Hf", "Hf", "Hf", "Hf", "Hf", "Hf", "Hf", "Hf", "B", "B", "B", "B", "B", "B", "B", "B", "B", "B", "B", "B", "B", "B", "B", "B", "B", "B", "B", "B", "B", "B", "Hf", "Hf", "Hf", "Hf", "Hf", "Hf", "Hf", "Hf", "Hf", "Hf", "Hf", "B", "B", "B", "B", "B", "B", "B", "B", "B", "B", "B", "B", "B", "B", "B", "B", "B", "B", "B", "B", "B", "B", "Hf", "Hf", "Hf", "Hf", "Hf", "Hf", "Hf", "Hf", "Hf", "Hf", "Hf", "B", "B", "B", "B", "B", "B", "B", "B", "B", "B", "B", "B", "B", "B", "B", "B", "B", "B", "B", "B", "B", "B", "Hf", "Hf", "Hf", "Hf", "Hf", "Hf", "Hf", "Hf", "Hf", "Hf", "Hf"], "cartesian_positions_angstrom": [[3.826, 3.12, -13.631], [6.127, 0.969, -13.609], [7.391, 2.396, -13.606], [0.823, 2.025, -13.599], [6.862, 4.189, -13.584], [4.369, 1.335, -13.606], [2.079, 3.478, -13.591], [3.094, 11.688, -13.588], [5.352, 9.54, -13.581], [1.549, 5.253, -13.578], [8.129, 5.622, -13.575], [5.105, 4.57, -13.59], [6.646, 11.002, -13.582], [7.617, 7.409, -13.551], [2.329, 8.482, -13.552], [4.59, 6.326, -13.566], [0.083, 10.624, -13.559], [2.84, 6.708, -13.547], [5.873, 7.773, -13.55], [1.351, 0.261, -13.56], [3.609, 9.918, -13.547], [0.589, 8.856, -13.535], [5.584, 2.763, -12.037], [3.325, 4.88, -11.931], [4.888, 11.358, -11.949], [2.632, 1.706, -11.95], [0.287, 3.786, -11.931], [7.106, 9.256, -11.902], [4.094, 8.08, -11.877], [1.053, 7.032, -11.895], [7.882, 0.621, -11.899], [6.38, 5.962, -11.879], [1.843, 10.309, -11.831], [3.326, 11.902, -9.846], [4.016, 3.249, -9.798], [4.62, 5.83, -9.797], [4.932, 9.634, -9.824], [0.31, 5.306, -9.784], [-0.007, 10.664, -9.731], [6.386, 1.636, -9.605], [2.233, 8.476, -9.499], [7.018, 7.806, -9.507], [1.244, 2.352, -9.503], [8.133, 11.596, -7.328], [3.861, 11.886, -7.336], [0.216, 5.838, -7.281], [4.345, 5.984, -7.29], [2.232, 7.248, -7.211], [6.088, 1.13, -7.126], [1.725, 1.332, -7.152], [6.484, 7.15, -7.096], [8.311, 10.455, -5.194], [8.311, 4.554, -5.194], [4.156, 10.455, -5.194], [4.156, 4.554, -5.194], [6.233, 8.852, -5.194], [6.233, 2.951, -5.194], [2.078, 8.852, -5.194], [2.078, 2.951, -5.194], [8.311, 0.0, -3.117], [6.233, 7.249, -3.117], [8.311, 5.901, -3.117], [6.233, 1.348, -3.117], [4.156, 0.0, -3.117], [2.078, 7.249, -3.117], [4.156, 5.901, -3.117], [2.078, 1.348, -3.117], [8.311, 10.455, -1.039], [8.311, 4.554, -1.039], [4.156, 10.455, -1.039], [4.156, 4.554, -1.039], [6.233, 8.852, -1.039], [6.233, 2.951, -1.039], [2.078, 8.852, -1.039], [2.078, 2.951, -1.039], [8.311, 0.0, 1.039], [6.233, 7.249, 1.039], [8.311, 5.901, 1.039], [6.233, 1.348, 1.039], [4.156, 0.0, 1.039], [2.078, 7.249, 1.039], [4.156, 5.901, 1.039], [2.078, 1.348, 1.039], [8.311, 10.455, 3.117], [8.311, 4.554, 3.117], [4.156, 10.455, 3.117], [4.156, 4.554, 3.117], [6.233, 8.852, 3.117], [6.233, 2.951, 3.117], [2.078, 8.852, 3.117], [2.078, 2.951, 3.117], [8.311, 0.0, 5.194], [6.233, 7.249, 5.194], [8.311, 5.901, 5.194], [6.233, 1.348, 5.194], [4.156, 0.0, 5.194], [2.078, 7.249, 5.194], [4.156, 5.901, 5.194], [2.078, 1.348, 5.194], [8.087, 4.396, 7.047], [3.776, 4.493, 7.115], [0.319, 10.472, 7.236], [4.585, 10.502, 7.274], [6.64, 8.792, 7.301], [2.425, 8.912, 7.341], [1.795, 2.744, 7.342], [5.904, 3.012, 7.274], [7.812, 6.523, 8.697], [3.594, 4.868, 9.513], [5.122, 11.612, 9.544], [0.323, 10.53, 9.729], [1.708, 1.991, 9.843], [7.517, 1.012, 10.003], [2.696, 11.525, 10.049], [4.965, 2.704, 10.052], [2.011, 8.349, 10.066], [1.188, 4.968, 10.169], [6.294, 9.284, 10.153], [5.551, 6.176, 10.19], [3.943, 1.296, 12.096], [3.228, 9.911, 12.116], [0.19, 8.854, 12.116], [2.476, 6.685, 12.122], [7.736, 5.636, 12.159], [6.985, 2.43, 12.159], [6.315, 11.063, 12.153], [0.975, 0.315, 12.151], [4.769, 4.53, 12.172], [5.522, 7.812, 12.201], [1.74, 3.505, 12.25], [0.711, 7.063, 13.793], [1.467, 10.278, 13.792], [5.756, 1.009, 13.811], [1.98, 8.5, 13.799], [7.274, 7.443, 13.818], [3.715, 8.126, 13.799], [4.482, 11.353, 13.807], [5.013, 9.608, 13.811], [8.032, 10.662, 13.818], [6.52, 4.235, 13.834], [4.248, 6.358, 13.824], [2.735, 11.709, 13.824], [8.261, 3.86, 13.831], [6.756, 9.233, 13.826], [2.976, 4.914, 13.83], [7.508, 0.644, 13.84], [5.238, 2.766, 13.838], [3.509, 3.122, 13.83], [5.988, 5.997, 13.844], [1.228, 5.291, 13.841], [0.47, 2.068, 13.828], [2.219, 1.674, 13.842], [7.77, 5.649, 15.549], [4.746, 4.564, 15.556], [1.723, 3.497, 15.561], [0.213, 8.859, 15.536], [5.498, 7.79, 15.547], [2.476, 6.718, 15.54], [0.971, 0.274, 15.55], [6.259, 11.009, 15.548], [3.235, 9.931, 15.533], [7.009, 2.423, 15.552], [3.988, 1.344, 15.55], [8.261, 3.848, 17.273], [5.239, 2.772, 17.273], [2.216, 1.695, 17.274], [0.706, 7.064, 17.266], [5.994, 5.992, 17.268], [2.971, 4.916, 17.272], [1.462, 10.279, 17.265], [6.752, 9.21, 17.263], [3.728, 8.136, 17.266], [7.507, 0.626, 17.267], [4.484, 11.354, 17.269], [6.517, 4.22, 17.27], [3.493, 3.142, 17.275], [0.471, 2.07, 17.271], [7.272, 7.439, 17.267], [4.249, 6.365, 17.267], [1.229, 5.292, 17.27], [8.027, 10.653, 17.266], [5.006, 9.584, 17.266], [1.984, 8.508, 17.263], [5.762, 1.001, 17.27], [2.738, 11.726, 17.266], [7.766, 5.639, 18.991], [4.746, 4.568, 18.991], [1.723, 3.495, 18.992], [0.211, 8.857, 18.983], [5.499, 7.787, 18.984], [2.478, 6.712, 18.986], [0.967, 0.277, 18.989], [6.256, 11.004, 18.986], [3.234, 9.932, 18.984], [7.008, 2.421, 18.994], [3.987, 1.349, 18.988], [8.261, 3.844, 20.716], [5.238, 2.772, 20.716], [2.215, 1.701, 20.714], [0.706, 7.061, 20.71], [5.996, 5.984, 20.713], [2.974, 4.916, 20.712], [1.459, 10.282, 20.703], [6.75, 9.207, 20.703], [3.731, 8.132, 20.705], [7.501, 0.626, 20.707], [4.483, 11.357, 20.705], [6.517, 4.216, 20.716], [3.493, 3.145, 20.719], [0.47, 2.075, 20.715], [7.273, 7.433, 20.708], [4.251, 6.36, 20.71], [1.228, 5.29, 20.716], [8.026, 10.656, 20.706], [5.006, 9.581, 20.706], [1.985, 8.508, 20.702], [5.76, 1.002, 20.714], [2.737, 11.73, 20.706], [7.769, 5.633, 22.45], [4.748, 4.57, 22.449], [1.718, 3.489, 22.447], [0.21, 8.856, 22.421], [5.51, 7.782, 22.43], [2.481, 6.71, 22.427], [0.958, 0.28, 22.433], [6.251, 11.004, 22.425], [3.236, 9.936, 22.413], [7.005, 2.42, 22.451], [3.985, 1.353, 22.441]]}}], "notes_on_the_results": {"notes": ["in cell 2 the two interfaces together are rich in the semiconductor's anions, as the search could choose among a face's endings and add atoms; a real contact with fewer to draw on could have another barrier", "the search could add or remove atoms at the chemical potentials given, as if from a reservoir, and the interface energy includes what that gained; had the two crystals been their only source, with pure elements left over or the alloy's proportions shifted, the same cells would give 3.22 J/m², or less if those elements reacted in turn"]}, "run_times": ["structure search with the learned potential PET-MAD, 7 runs (125 to 257 atoms): 508 to 1,422 s each on 16 vCPUs (AMD EPYC).", "r²SCAN relaxation in our DFT code (249 atoms): 512 s on 60 vCPUs (Intel Xeon).", "r²SCAN single point in our DFT code (249 atoms): 1,324 s on 60 vCPUs (AMD EPYC).", "r²SCAN relaxation in our DFT code (229 atoms): 409 s on 16 vCPUs (AMD EPYC).", "r²SCAN single point in our DFT code (229 atoms): 270 s on 60 vCPUs (AMD EPYC)."]}